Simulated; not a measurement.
{"material": "Bi₂Te₃ on In₂Se₃-oct", "family": "stacked monolayers of unlike semiconductors", "design": {"first": "In2Se3-oct", "second": "Bi2Te3"}, "what": "The band offsets of one monolayer on another. The barrier for an electron is the second sheet's conduction edge less the first's, and for a hole the first's valence edge less the second's. Where a sheet's two faces are of different elements, the one named last faces the other sheet. A polar sheet's free structure may be given either way up. No sheet's stability was tested. Structures are Cartesian, in Å.", "method": "The programs are VASP 6.6.1 (our patched build r9) and our DFT code, both without spin polarisation. Each free sheet is relaxed in r²SCAN+rVV10 in VASP, within its structure type, after a rough relaxation in PBEsol. Its band edges against the vacuum are from HSE06 in VASP, plus a shift by spin–orbit coupling. Its r²SCAN edges, which are given for comparison, are also VASP's, without the coupling. For In₂Se₃-oct, the spin–orbit shift is from r²SCAN in VASP. The rise in the vacuum level across In₂Se₃-oct is from HSE06 in VASP, without the coupling. For Bi₂Te₃, the spin–orbit shift is the difference between HSE06's bands with and without the coupling, in our DFT code. That sheet's bands are then interpolated onto a finer k-mesh, with the help of r²SCAN's bands with the coupling, also from our DFT code. A slightly strained common cell gives the spacing, the binding and the dipole that joining makes, which is added to the offsets. The stack is relaxed in r²SCAN+rVV10 in VASP, with no dipole correction, and then in our DFT code, with a dipole correction, to forces of 0.03 eV/Å. Its binding and dipole are from single points in r²SCAN+rVV10 in our DFT code, with a dipole correction and without spin–orbit coupling. The common cell stands for a twisted or incommensurate stack, on which the spacing and binding depend. The sheets' mixing of states and screening of each other are left out, as are excitons, and an alloy is one ordered cell. The check against measurements used only VASP, with spin–orbit shifts from r²SCAN, so the steps in our DFT code are untested against measurement.", "check_against_measurements": {"summary": "No barrier for electrons was scored against a measurement in this family. Five between dichalcogenides of Mo, W or Pt were missed by 0.07 eV on average (Baranowski 2017, Li 2021, Catanzaro 2023, Zhao 2024, Zhang 2025). The one that was found for another sheet, from MoS₂ into BN, is converted from two measurements for holes that disagree (Xing 2020, Huberich 2026), and the calculation is 1.3 eV under their mean. The barrier for holes failed its check, mostly through doubtful measurements that it missed by up to 2.8 eV, as from WSe₂ into SnS₂ (Zribi 2019). It was 0.4 to 0.5 eV too small into BN from three dichalcogenides (Ulstrup 2019, Sushko 2020, Magorrian 2022), and 0.4 too large from MoSe₂ into PbI₂ (Xiao 2020). From WS₂ into GaS it is 0.97 eV, against 0.58 for stoichiometric GaS and 0.92 for a sulphur-poor film (Lu 2021). The least change below is a guess from those misses. No binding energy was checked.", "properties": {"barrier for electrons": {"bar": "unchecked", "least_change_taken_as_resolved": "0.6 eV"}}, "failed": {"barrier for holes": "an error in a change of 1.12 eV, against a bar of 0.35 and 1.07 for predicting no change, mostly through three doubtful measurements among nine"}}, "caution": "Some of these results are doubtful; see the notes after them.", "first": {"name": "In2Se3-oct", "formula": "In2Se3", "structure_type": "the polar α form, whose octahedral In is nearer the other sheet for oct, and whose tetrahedral In for tet", "edges_against_the_facing_vacuum_eV": {"r2SCAN": {"valence": -6.705, "conduction": -5.499}, "HSE06": {"valence": -6.989, "conduction": -5.432}, "HSE06_with_spin_orbit_shift": {"valence": -6.934, "conduction": -5.43}}, "edges_in_this_cell's_zone": ["Γ", "Γ"], "gap_eV": 1.504, "least_direct_gap_eV": 1.504, "vacuum_rise_from_far_to_facing_side_eV": 1.433, "before_relaxing": {"symbols": ["Se", "In", "Se", "In", "Se"], "cell": [[4.0348, 0.0, 0.0], [-2.0174, 3.494239, 0.0], [0.0, 0.0, 20.217328]], "positions": [[0.0, 0.0, 7.0], [0.0, 2.329493, 8.199109], [0.0, 2.329493, 10.819109], [2.0174, 1.164746, 12.018218], [0.0, 0.0, 13.217328]]}, "relaxed": {"symbols": ["Se", "In", "Se", "In", "Se"], "cell": [[4.032916, 0.0, 0.0], [-2.016458, 3.492607, 0.0], [0.0, 0.0, 20.744168]], "positions": [[0.0, 0.0, 7.0], [-0.0, 2.328405, 8.237844], [-0.0, 2.328405, 10.748834], [2.016458, 1.164202, 12.42927], [0.0, 0.0, 13.744168]]}}, "second": {"name": "Bi2Te3", "formula": "Bi2Te3", "structure_type": "five planes, like Bi₂Te₃", "edges_against_the_facing_vacuum_eV": {"r2SCAN": {"valence": -5.629, "conduction": -4.309}, "HSE06": {"valence": -5.79, "conduction": -4.307}, "HSE06_with_spin_orbit_shift": {"valence": -5.586, "conduction": -5.146}}, "edges_in_this_cell's_zone": ["0.28 Å⁻¹ from Γ", "Γ"], "gap_eV": 0.439, "least_direct_gap_eV": 0.609, "vacuum_rise_from_far_to_facing_side_eV": -0.0, "before_relaxing": {"symbols": ["Te", "Bi", "Te", "Bi", "Te"], "cell": [[4.5, 0.0, 0.0], [-2.25, 3.897114, 0.0], [0.0, 0.0, 20.0]], "positions": [[0.0, 0.0, 7.0], [0.0, 2.598076, 8.5], [2.25, 1.299038, 10.0], [0.0, 0.0, 11.5], [0.0, 2.598076, 13.0]]}, "relaxed": {"symbols": ["Te", "Bi", "Te", "Bi", "Te"], "cell": [[4.37051, 0.0, 0.0], [-2.185255, 3.784972, 0.0], [0.0, 0.0, 21.554565]], "positions": [[0.0, 0.0, 7.0], [-0.0, 2.523315, 8.7212], [2.185255, 1.261657, 10.777283], [-0.0, 0.0, 12.833365], [0.0, 2.523315, 14.554565]]}}, "alignment": "type II, with electrons in In₂Se₃-oct and holes in Bi₂Te₃, 0.32 eV apart", "barriers_from_first_into_second_eV": {"electron": 0.123, "hole": -1.187}, "stack": {"principal_strains": [[-0.0219, -0.0219], [0.0234, 0.0234]], "spacing_A": 3.425, "rigid_binding_meV_per_A2": 13.56, "rise_of_second_sheet_by_the_dipole_eV": -0.161, "before_relaxing": {"symbols": ["Se", "In", "Se", "In", "Se", "Se", "In", "Se", "In", "Se", "Se", "In", "Se", "In", "Se", "Se", "In", "Se", "In", "Se", "Se", "In", "Se", "In", "Se", "Se", "In", "Se", "In", "Se", "Se", "In", "Se", "In", "Se", "Se", "In", "Se", "In", "Se", "Se", "In", "Se", "In", "Se", "Te", "Bi", "Te", "Bi", "Te", "Te", "Bi", "Te", "Bi", "Te", "Te", "Bi", "Te", "Bi", "Te", "Te", "Bi", "Te", "Bi", "Te", "Te", "Bi", "Te", "Bi", "Te", "Te", "Bi", "Te", "Bi", "Te", "Te", "Bi", "Te", "Bi", "Te"], "cell": [[11.834043, 0.0, 0.0], [-5.917022, 10.248582, 0.0], [0.0, 0.0, 31.727733]], "positions": [[0.0, 0.0, 7.0], [-0.0, 2.277463, 8.237844], [-0.0, 2.277463, 10.748834], [1.972341, 1.138731, 12.42927], [0.0, 0.0, 13.744168], [-1.972341, 3.416194, 7.0], [-1.972341, 5.693657, 8.237844], [-1.972341, 5.693657, 10.748834], [-0.0, 4.554925, 12.42927], [-1.972341, 3.416194, 13.744168], [-3.944681, 6.832388, 7.0], [-3.944681, 9.109851, 8.237844], [-3.944681, 9.109851, 10.748834], [-1.972341, 7.971119, 12.42927], [-3.944681, 6.832388, 13.744168], [3.944681, 0.0, 7.0], [3.944681, 2.277463, 8.237844], [3.944681, 2.277463, 10.748834], [5.917022, 1.138731, 12.42927], [3.944681, 0.0, 13.744168], [1.97234, 3.416194, 7.0], [1.97234, 5.693657, 8.237844], [1.97234, 5.693657, 10.748834], [3.944681, 4.554925, 12.42927], [1.97234, 3.416194, 13.744168], [-0.0, 6.832388, 7.0], [-0.0, 9.109851, 8.237844], [-0.0, 9.109851, 10.748834], [1.97234, 7.971119, 12.42927], [-0.0, 6.832388, 13.744168], [7.889362, 0.0, 7.0], [7.889362, 2.277463, 8.237844], [7.889362, 2.277463, 10.748834], [9.861703, 1.138731, 12.42927], [7.889362, 0.0, 13.744168], [5.917022, 3.416194, 7.0], [5.917021, 5.693657, 8.237844], [5.917021, 5.693657, 10.748834], [7.889362, 4.554925, 12.42927], [5.917022, 3.416194, 13.744168], [3.944681, 6.832388, 7.0], [3.944681, 9.109851, 8.237844], [3.944681, 9.109851, 10.748834], [5.917021, 7.971119, 12.42927], [3.944681, 6.832388, 13.744168], [7.917599, 1.634083, 24.727733], [5.381732, 1.146055, 23.006533], [6.227022, 3.586194, 20.95045], [7.917599, 1.634083, 18.894368], [5.381732, 1.146055, 17.173168], [7.07231, 6.026332, 24.727733], [4.536444, 5.538305, 23.006533], [5.381733, 7.978443, 20.95045], [7.07231, 6.026332, 18.894368], [4.536444, 5.538305, 17.173168], [3.691155, 3.098166, 24.727733], [1.155288, 2.610138, 23.006533], [2.000578, 5.050277, 20.95045], [3.691155, 3.098166, 18.894368], [1.155288, 2.610138, 17.173168], [0.31, 0.17, 24.727733], [3.691155, 9.930554, 23.006533], [10.453466, 2.122111, 20.95045], [0.31, 0.17, 18.894368], [3.691155, 9.930554, 17.173168], [2.845866, 7.490416, 24.727733], [0.309999, 7.002388, 23.006533], [1.155289, 9.442526, 20.95045], [2.845866, 7.490416, 18.894368], [0.309999, 7.002388, 17.173168], [-0.535289, 4.562249, 24.727733], [8.762888, 4.074222, 23.006533], [-2.225866, 6.51436, 20.95045], [-0.535289, 4.562249, 18.894368], [8.762888, 4.074222, 17.173168], [-1.380578, 8.954499, 24.727733], [-3.916445, 8.466471, 23.006533], [2.845867, 0.658028, 20.95045], [-1.380578, 8.954499, 18.894368], [-3.916445, 8.466471, 17.173168]]}, "relaxed": {"symbols": ["Se", "In", "Se", "In", "Se", "Se", "In", "Se", "In", "Se", "Se", "In", "Se", "In", "Se", "Se", "In", "Se", "In", "Se", "Se", "In", "Se", "In", "Se", "Se", "In", "Se", "In", "Se", "Se", "In", "Se", "In", "Se", "Se", "In", "Se", "In", "Se", "Se", "In", "Se", "In", "Se", "Te", "Bi", "Te", "Bi", "Te", "Te", "Bi", "Te", "Bi", "Te", "Te", "Bi", "Te", "Bi", "Te", "Te", "Bi", "Te", "Bi", "Te", "Te", "Bi", "Te", "Bi", "Te", "Te", "Bi", "Te", "Bi", "Te", "Te", "Bi", "Te", "Bi", "Te"], "cell": [[11.834043, 0.0, 0.0], [-5.917022, 10.248582, 0.0], [0.0, 0.0, 31.810129]], "positions": [[0.006717, -0.0037, 7.070621], [0.016126, 2.276497, 8.350981], [-0.008683, 2.249354, 10.856558], [1.970931, 1.157961, 12.600841], [0.00711, 0.004672, 13.959481], [9.863325, 3.40049, 7.069691], [-1.972777, 5.690465, 8.329009], [-1.990617, 5.6864, 10.831476], [0.009936, 4.541804, 12.472563], [9.91379, 3.402295, 13.908662], [-3.961714, 6.830888, 7.072722], [-3.947773, 9.10136, 8.369224], [-3.962316, 9.123977, 10.878038], [-2.000732, 7.969403, 12.529928], [-3.936137, 6.801244, 13.933973], [3.936118, 0.001133, 7.080987], [3.949517, 2.270534, 8.383366], [3.942244, 2.286039, 10.890313], [5.889709, 1.14869, 12.617859], [3.91953, -0.026143, 13.944978], [1.990755, 3.407379, 7.064839], [1.970412, 5.701331, 8.320163], [1.991562, 5.695729, 10.821903], [3.975011, 4.58087, 12.574627], [1.984668, 3.464325, 13.898802], [-0.005637, 6.83892, 7.039479], [0.000992, 9.106291, 8.347732], [-0.018613, 9.130317, 10.851468], [1.949664, 7.983958, 12.518288], [-0.022549, 6.811129, 13.838857], [7.892161, 0.014551, 7.081901], [7.89668, 2.284534, 8.389207], [7.879485, 2.260679, 10.896239], [9.847771, 1.111389, 12.600969], [7.856588, -0.015853, 13.943409], [5.920266, 3.416728, 7.09974], [5.904761, 5.698072, 8.379562], [5.937048, 5.698089, 10.887159], [7.902507, 4.521118, 12.594745], [5.918334, 3.426528, 13.973689], [3.956351, 6.850259, 7.068108], [3.94774, 9.125293, 8.365833], [3.952805, 9.105596, 10.873851], [5.924108, 7.971163, 12.609651], [3.909827, 6.869298, 13.918477], [7.919339, 1.641035, 24.71176], [5.383545, 1.147335, 23.044878], [6.225648, 3.58369, 21.015658], [7.918644, 1.635355, 18.998727], [5.396557, 1.14294, 17.326783], [7.070052, 6.024339, 24.712832], [4.541183, 5.538021, 23.044905], [5.385035, 7.976645, 21.05709], [7.069595, 6.031474, 19.014005], [4.538395, 5.520033, 17.345222], [3.691146, 3.092076, 24.709764], [1.155985, 2.607189, 23.043089], [2.003963, 5.040782, 21.019066], [3.696075, 3.088285, 19.005863], [1.130679, 2.583778, 17.357692], [0.312055, 0.172828, 24.716049], [3.693894, 9.930349, 23.047969], [10.447771, 2.124048, 21.035849], [0.307802, 0.164543, 19.023708], [3.713402, 9.925367, 17.338166], [2.844744, 7.486033, 24.708569], [0.312515, 7.004051, 23.03712], [1.16656, 9.44936, 21.021793], [2.863315, 7.49061, 19.027175], [0.330765, 7.008108, 17.388273], [-0.5355, 4.567861, 24.70418], [8.762719, 4.073589, 23.043359], [-2.228009, 6.521524, 21.026573], [-0.541574, 4.557412, 19.029676], [8.74329, 4.101052, 17.347238], [-1.367885, 8.952708, 24.708652], [-3.915968, 8.468465, 23.048247], [2.850846, 0.655918, 21.040621], [-1.378968, 8.967649, 19.018719], [-3.917812, 8.485831, 17.342474]]}}, "notes_on_the_results": {"warnings": ["One barrier is too near zero for this method to settle the type of alignment."]}, "run_times": ["HSE06 bands of a free sheet in our DFT code, on 12×12 k-points (5 atoms): 51 s on 16 vCPUs (AMD EPYC).", "HSE06 bands of a free sheet with spin–orbit coupling in our DFT code, on 12×12 k-points (5 atoms): 3,155 s on 16 vCPUs (Intel Xeon).", "r²SCAN bands of a free sheet with spin–orbit coupling in our DFT code, on 24×24 k-points (5 atoms): 75 s on 16 vCPUs (Intel Xeon).", "relaxation in r²SCAN+rVV10, in our DFT code (80 atoms): 76 s on 16 vCPUs (AMD EPYC).", "single point in r²SCAN+rVV10, in our DFT code, 3 runs (35 to 80 atoms): 31 to 35 s each on 16 vCPUs (AMD EPYC, Intel Xeon)."]}